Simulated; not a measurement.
{"formula": "CaMg3Ga2", "space_group": "C2/m", "property": "electric field gradients and quadrupole couplings", "method": {"name": "r²SCAN", "program": "dft", "known_error": "In our tests on 74 crystals, 83 quadrupole couplings of various elements lay typically 10% from the measured ones, and within 25% four times in five, though small ones can be far off."}, "notes": ["The gradients are for atoms at rest. Vzz is the tensor's principal value of largest size. A coupling is the size of eQVzz/h, for the isotope's tabulated quadrupole moment Q (Stone, IAEA, INDC(NDS)-0833, 2021). A site's number counts its element's sites in the structure's order."], "caution": "Some of these results are doubtful; see the notes after them.", "structure": {"cell": {"a": 16.164, "b": 4.494, "c": 8.456, "beta": 116.9}, "sites": [["Ca", "4i", 0.1451, 0, 0.0747], ["Mg", "4i", 0.0373, 0, 0.3617], ["Mg", "4i", 0.3175, 0, 0.5441], ["Mg", "4i", 0.3922, 0, 0.2814], ["Ga", "4i", 0.197, 0, 0.7017], ["Ga", "4i", 0.4824, 0, 0.8457]], "relaxed_in": "r²SCAN", "starting_structure": "a calculated one from the Alexandria database"}, "values": {"sites": {"Ca": {"Vzz_1e21_V_per_m2": 0.95, "asymmetry": 0.44, "isotope": "43Ca", "quadrupole_coupling_size_MHz": 0.937, "highest_NQR_line_MHz": 0.197}, "Mg1": {"Vzz_1e21_V_per_m2": 1.03, "asymmetry": 0.6, "isotope": "25Mg", "quadrupole_coupling_size_MHz": 4.96, "highest_NQR_line_MHz": 1.4}, "Mg2": {"Vzz_1e21_V_per_m2": -0.34, "asymmetry": 0.4, "isotope": "25Mg", "quadrupole_coupling_size_MHz": 1.64, "highest_NQR_line_MHz": 0.477}, "Mg3": {"Vzz_1e21_V_per_m2": 2.14, "asymmetry": 0.27, "isotope": "25Mg", "quadrupole_coupling_size_MHz": 10.3, "highest_NQR_line_MHz": 3.05}, "Ga1": {"Vzz_1e21_V_per_m2": -3.2, "asymmetry": 0.96, "Vzz_axis": "along b", "isotope": "69Ga", "quadrupole_coupling_size_MHz": 13.3, "highest_NQR_line_MHz": 7.57}, "Ga2": {"Vzz_1e21_V_per_m2": -2.71, "asymmetry": 0.27, "Vzz_axis": "towards a neighbouring Ga", "isotope": "69Ga", "quadrupole_coupling_size_MHz": 11.2, "highest_NQR_line_MHz": 5.67}}}, "ground_state": {"method": "r²SCAN", "program": "dft", "energy_above_hull_meV_per_atom": 26, "magnetic_order": "none"}, "notes_on_the_results": {"notes": ["By Löwdin's projections, Ga1's p orbital along the axis of Vzz holds 1.21 electrons, and the two across it 1.16 each on average; Ga2's p orbital along the axis of Vzz holds 1.06 electrons, and the two across it 1.10 each on average. These counts move charge from anions to cations, so they compare only between sites with like neighbours, and to about 0.03 electron. In our tests an imbalance of under 0.2 electron followed the gradient poorly.", "At Ca, Mg1, Mg2 and Mg3, a coarser mesh of k-points may change the gradient by up to a quarter, or by 0.04 × 10²¹ V/m² where it is small.", "Where the asymmetry is near 1, Vzz's sign and axis say little.", "The remaining notes are on the crystal's structure and ground state.", "Another structure of this formula, one from Alexandria in space group Immm, lies 9 meV per atom below the crystal."]}, "run_times": {"this_property": ["r²SCAN single point with electric field gradients, 2 runs (12 atoms): 12 s (384 k-points) and 26 s (768 k-points) on 16 vCPUs (AMD EPYC).", "r²SCAN single point (12 atoms, 384 k-points): 20 s on 16 vCPUs (AMD EPYC).", "Together these used 15 vCPU-minutes."]}}